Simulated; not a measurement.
{"formula": "Mo2BC", "space_group": "Cmcm", "property": "relaxed structure and ground state", "method": {"name": "PBE0", "program": "dft", "in_general": "The crystal is relaxed with density functional theory in a plane-wave PAW code, using PBE0, a hybrid functional with a quarter of exact exchange, with spin. DFT starts from a learned potential's guess (PET-MAD or PET-OMat) where that lies near the starting structure, and from the starting structure too where the guess goes far. A few collinear magnetic orders are tried wherever a moment survives, and the relaxation keeps the starting symmetry unless such an order lowers it. All this is at 0 K, for perfectly ordered crystals, without zero-point energy, spin–orbit coupling, a Hubbard U or long-range dispersion forces. Here r²SCAN relaxes each crystal first and searches its magnetic orders. PBE0 then relaxes it again on a coarser k-mesh, and its energy is corrected to the usual mesh by the change that r²SCAN shows between the two. In HSE06, where we tested it, that leaves an error of about 2 meV per atom in an insulator, and up to 20 in a metal. Where both functionals give a crystal no moments and a gap of over 0.15 eV, and r²SCAN shows that the coarser mesh displaces its structure, that is corrected in the same way."}, "notes": ["PBE0 began from r²SCAN's result, and ran on a coarser k-mesh. Its energy is corrected to the usual mesh by the change that r²SCAN shows between the two, which in a metal leaves it uncertain by 5 to 20 meV per atom."], "structure": {"cell": {"a": 3.076, "b": 17.321, "c": 3.042}, "sites": [["Mo", "4c", 0, 0.0719, 0.25], ["Mo", "4c", 0, 0.3151, 0.25], ["B", "4c", 0, 0.4716, 0.25], ["C", "4c", 0, 0.1912, 0.25]], "relaxed_in": "PBE0", "starting_structure": "a calculated one from the Materials Project", "before_relaxation": {"space_group": "Cmcm", "cell": {"a": 3.115, "b": 17.541, "c": 3.077}, "sites": [["Mo", "4c", 0, 0.0719, 0.25], ["Mo", "4c", 0, 0.3145, 0.25], ["B", "4c", 0, 0.4721, 0.25], ["C", "4c", 0, 0.1912, 0.25]]}}, "values": {"volume_Å3_per_atom": 10.13, "density_g_per_cm3": 8.8, "formation_energy_eV_per_atom": -0.275, "band_gap_eV": 0.0, "magnetic_order": "none"}, "notes_on_the_results": {"notes": ["Relaxed Mo₂BC: space group Cmcm, 8 atoms in the primitive cell, 10.13 Å³ per atom, 8.80 g/cm³", "Neighbours: Mo1 has 1 C at 2.07 Å, 6 B (4 at 2.29 and 2 at 2.32 Å) and 10 Mo (6 at 2.92, 2 at 3.04 and 2 at 3.08 Å). Mo2 has 5 C (1 at 2.15 and 4 at 2.17 Å), 1 B at 2.71 Å and 12 Mo at 2.92 to 3.13 Å [MoC₅B octahedron, uneven bonds]. B has 2 B at 1.81 Å (114° apart) and 7 Mo (4 at 2.29, 2 at 2.32 and 1 at 2.71 Å). C has 6 Mo (1 at 2.07, 1 at 2.15 and 4 at 2.17 Å).", "Formation energy: −0.275 eV per atom, from bcc Mo (space group Im-3m), α-rhombohedral B (space group R-3m) and graphite (space group P6_3/mmc).", "Magnetism: no moments. No lower state with moments came from a search in r²SCAN, or from a start with high spins in PBE0.", "r²SCAN had relaxed the crystal to 10.33 Å³ per atom.", "Band gap (PBE0): none, so it is a metal."]}, "run_times": {"this_calculation": ["r²SCAN single point, 15 runs: from 5 s (8 atoms, 384 k-points, light settings) to 32 s (16 atoms, 240 k-points, spin-polarised, light settings) on 4 vCPUs, summing to 3.5 min.", "r²SCAN relaxation, 2 runs (8 atoms): 14 s (1,056 k-points, 4 steps) and 23 s (560 k-points, 6 steps) on 4 vCPUs.", "PBE0 single point, 3 runs (8 atoms, 160 k-points): from 28 s to 8.7 min (spin-polarised) on 16 vCPUs, summing to 12 min.", "PBE0 relaxation (8 atoms, 160 k-points, 6 steps): 2.9 min on 16 vCPUs (Intel Xeon).", "Together these used 4.2 vCPU-hours."]}}